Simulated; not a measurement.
{"formula": "RbSnS3", "space_group": "P-1", "property": "effective masses", "method": {"name": "r²SCAN+rVV10 without spin–orbit coupling or phonons, as the bare bands' conductivity masses, averaged over each edge's carriers at 300 K", "program": "The DFT code and BoltzTraP2 26.3.1", "known_error": "In our tests against HSE06 with spin–orbit coupling, r²SCAN's mean masses were 8% off for the electrons of 12 semiconductors and 13% off for the holes of nine, which were mostly too light."}, "notes": ["A carrier's mass is the harmonic mean over directions.", "The distance to the next band is the least at one k-point, among the states within 0.1 eV of the edge.", "Coordinates of k are in the reciprocal axes of the conventional cell.", "The remaining notes are on the crystal's structure and ground state.", "The gap in r²SCAN+rVV10 is typically 20 to 30% too narrow, by our tests."], "values": {"electron_mass_mₑ": 0.75, "electron_masses_by_direction_mₑ": {"at 18° from c": 0.37, "at 9° from a": 1.3, "at 6° from the normal to the ac plane": 1.9}, "electron_density_of_states_mass_mₑ": 0.9, "effective_density_of_conduction_states_at_300_K_per_cm3": 2.1e+19, "conduction_bottom_at": "zone-boundary point k = (0, 0.5, 0)", "distance_to_the_next_conduction_band_eV": 0.76, "hole_mass_mₑ": 2.3, "hole_masses_by_direction_mₑ": {"at 4° from [111]": 1.1, "at 14° from [01−1]": 4.8, "at 11° from a": 7.6}, "hole_density_of_states_mass_mₑ": 2.8, "effective_density_of_valence_states_at_300_K_per_cm3": 1.2e+20, "valence_top_at": "zone-boundary point k = (0.5, −0.5, 0)", "distance_to_the_next_valence_band_eV": 0.37}, "structure": {"cell": {"a": 6.694, "b": 6.616, "c": 7.761, "alpha": 94.58, "beta": 115.9, "gamma": 109.68}, "sites": [["Rb", "2i", 0.2385, 0.1875, 0.3652], ["Sn", "2i", 0.2249, 0.5227, 0.9247], ["S", "2i", 0.1723, 0.6212, 0.6077], ["S", "2i", 0.2358, 0.6933, 0.2195], ["S", "2i", 0.3266, 0.205, 0.9451]], "relaxed_in": "r²SCAN+rVV10", "starting_structure": "a calculated one, made by putting other elements into a structure from the Materials Project or the Crystallography Open Database and relaxing it with the learned potential PET-OMat"}, "ground_state": {"method": "r²SCAN+rVV10", "program": "dft", "energy_above_hull_meV_per_atom": 9, "magnetic_order": "none"}, "run_times": {"this_property": ["r²SCAN+rVV10 single point with band energies, 5 runs (10 atoms, 36 k-points): from 9 s (bands at 262 k-points) to 15 s (bands at 320 k-points) on 16 vCPUs (Intel Xeon), summing to 66 s.", "BoltzTraP2, band interpolation and Boltzmann transport (10 atoms, 4 bands, 618 irreducible k-points): 10 s on 4 vCPUs (AMD EPYC).", "Together these used 18 vCPU-minutes."]}}